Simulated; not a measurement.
{"formula": "Hg2CdO2(SeO4)", "space_group": "P-1", "property": "band gap under pressure", "method": {"name": "r²SCAN, from cells of slightly less and more volume with the shape and atoms relaxed, at 0 K", "program": "dft", "known_error": "In our tests of r²SCAN on nine mostly stiff crystals without moments, the gap's dE/d ln V was on average 1.0 eV from the measured one and its dE/dP 7 meV per GPa, though a soft crystal's error per GPa can be many times that."}, "notes": ["The slopes leave out spin–orbit coupling, which can change them.", "The remaining notes are on the crystal's structure and ground state.", "The gap of an oxide of Zn, Cd, In or tetravalent Sn in r²SCAN is often half the real one."], "caution": "Some of these results are doubtful; see the notes after them.", "structure": {"cell": {"a": 6.917, "b": 7.197, "c": 7.535, "alpha": 74.8, "beta": 68.01, "gamma": 64.23}, "sites": [["Hg", "2i", 0.1555, 0.3569, 0.2951], ["Hg", "2i", 0.3421, 0.6407, 0.7048], ["Cd", "2i", 0.3336, 0.1364, 0.7119], ["Se", "2i", 0.2026, 0.8683, 0.185], ["O", "2i", 0.0595, 0.0735, 0.6707], ["O", "2i", 0.1505, 0.4784, 0.7403], ["O", "2i", 0.2249, 0.081, 0.0437], ["O", "2i", 0.2746, 0.6776, 0.0651], ["O", "2i", 0.3644, 0.793, 0.3261], ["O", "2i", 0.4493, 0.1989, 0.3628]], "relaxed_in": "r²SCAN", "starting_structure": "a measured one from the Crystallography Open Database"}, "values": {"gap_slope_with_pressure_meV_per_GPa": -14.4, "gap_slope_with_log_volume_eV": 0.81, "least_direct_gap_slope_with_log_volume_eV": 0.18, "hydrostatic_bulk_modulus_GPa": 55.9}, "ground_state": {"method": "r²SCAN", "program": "dft", "energy_above_hull_meV_per_atom": 0, "band_gap_eV": 1.56, "band_gap_with_spin_orbit_eV": 1.57, "magnetic_order": "none"}, "notes_on_the_results": {"notes": ["With 2% less and more volume (steps of 0.02 in ln V), and the shape and atoms relaxed, the pressure changes by +1.19 and −1.05 GPa, which is a bulk modulus of 55.9 GPa. Each 1% of volume changes a by 0.05%, b by 0.21% and c by 0.50%, and the angles too.", "The r²SCAN gap changes by −17 meV when squeezed and by +15 meV when stretched, so dE/d ln V is 0.81 eV and dE/dP is −14.4 meV per GPa.", "The least direct gap changes by −3 meV when squeezed and by +4 meV when stretched, so its dE/d ln V is 0.18 eV and its dE/dP is −3.2 meV per GPa.", "A slope of under 1 eV in the volume is within the method's error, so even its sign is unsure."]}, "run_times": {"this_property": ["r²SCAN relaxation in a fixed cell, 11 runs (20 atoms, 150 k-points): from 30 s (4 steps) to 80 s (7 steps) on 16 vCPUs, summing to 9.1 min.", "r²SCAN single point with band energies, 3 runs (20 atoms, 36 k-points, bands at 69 k-points): 10 to 12 s each on 16 vCPUs (AMD EPYC), summing to 33 s.", "Together these used 2.6 vCPU-hours."]}}